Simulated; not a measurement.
{"fragment": "RuOF2", "formula": "RuOF2", "face": "Ru(0001)", "about": "Part of a network of reactions for the thermal atomic layer deposition of Ru on itself. The slab was cut from the crystal at rev-vdW-DF2's lattice (a = 2.711, c = 4.276 Å), and is 6.4 Å thick, with its lowest 50% of atoms held. In rev-vdW-DF2's tests of this slab with Cl, CO and an adatom, a finer k-mesh than the energies' moved an energy of adsorption by up to 0.01 eV (0.5%), a wider cell (where the site was the same) by 0.01 eV (0.6%), and more held layers by 0.07 eV (3.3%), where the percentages are of those energies' mean size.", "method": "Plane-wave PAW DFT. rev-vdW-DF2 made the structures and vibrations, from starts that learned potentials proposed, and r²SCAN+rVV10, optB88-vdW and RPBE are single points on those structures. optB88-vdW is close kin to rev-vdW-DF2, so their agreement shows little, and RPBE has no dispersion, so it binds large fragments too weakly. A star marks what is adsorbed. Each fragment is alone in its cell on a clean face, where a film that grows is crowded and rough. Energies are electronic, with no zero-point energy unless they say so. The slab is Ru64, with its lowest 32 atoms held, in a cell of 1.02 nm² by 22.5 Å, with a dipole correction. Its k-mesh is 2×2 shifted for structures and 3×3 shifted for energies, which are extrapolated from a Gaussian smearing of 0.2 eV. Each energy had a search for lower electronic states. rev-vdW-DF2's also tested for a magnet, and the other methods have spin only where it found one. Free molecules and solids were relaxed in rev-vdW-DF2 too, in cells and meshes of their own, and each method has one cutoff for them and the slab. Atoms count as bonded within 1.22 times the sum of their covalent radii plus 0.1 Å, and hollows of different stacking aren't told apart. Wavenumbers are with the slab held still, so by the reduced mass the stretch of a bond to one of its atoms is too low, by up to about half where that atom is much the lighter.", "search": "The learned potential PET-MAD relaxed 112 starts, which were made by docking it at random sites. It then tried 64 changes to the lowest. Another learned potential relaxed 144 more starts. DFT relaxed 5 of the proposed structures.", "known_errors": ["Against 9 binding energies of H, O and small molecules on Ru, Rh and Ir, derived from measurements, the mean absolute error was 0.33 eV (29% of the mean size) in rev-vdW-DF2, 0.49 (43%) in r²SCAN+rVV10, 0.33 (29%) in optB88-vdW and 0.29 (25%) in RPBE. In rev-vdW-DF2, all of them were too strong. RPBE's error is mostly that of NH₃ and two alkanes, which it binds too weakly or not at all. In rev-vdW-DF2, 7 differences between them of over 0.2 eV (0.61 on average) were 25% off, and 100% had the right sign. So rev-vdW-DF2 missed our pass mark (0.2 eV and 25%, with differences under 50% off and 85% right in sign). Trends between faces are barely tested. No measured case had a halogen, a precursor or a large ligand, or was on Mo or a compound.", "In all 26 whole reactions that were checked against tabulated enthalpies (of metal halides, carbonyls and RuO₄), all four methods put the way from the gaseous precursor to the film too far uphill, by a mean 1.6 to 1.9 eV a molecule (47% to 57% of the mean size). Their spread doesn't show this error, and how it's shared among the steps is unknown.", "A random 75 early fragments were searched again, about three times as hard and from another seed. In rev-vdW-DF2 that found a state over 0.1 eV lower (3% of a mean formation energy) in 6 of them, by at most 0.8 eV. The larger ones among them had had about 50 to 65 starts on PET-MAD, where later ones have 112."], "first_starts_that_became_something_else_on_PET-MAD": {"RuOF* + F*": 22, "RuF2* + O*": 6}, "adsorption_energy_eV": {"reaction": "RuOF2(g) → RuOF2*", "rev-vdW-DF2": -4.22, "r²SCAN+rVV10": -4.64, "optB88-vdW": -4.2, "RPBE": -2.91, "range": "1.73 eV, 43% of their mean size (0.44 eV without RPBE)", "signs": "agree"}, "formation_energy_eV": {"reaction": "Ru(solid) + 2 HF(g) + H2O(g) → RuOF2* + 2 H2(g)", "rev-vdW-DF2": 0.21, "r²SCAN+rVV10": -0.04, "optB88-vdW": -0.05, "RPBE": 0.99, "range": "1.04 eV, 322% of their mean size (0.26 eV without RPBE)", "signs": "differ"}, "desorption": {"about": "Whole, by detailed balance with an ideal gas, assuming that every collision sticks with no barrier, on 15 sites a nm². It may react sooner. The adsorbate's atoms vibrate harmonically on a rigid slab, with imaginary modes and those under 50 cm⁻¹ raised to that, which understates the entropy of what is loosely bound.", "°C": [200, 300, 400], "rev-vdW-DF2_zero_point_change_on_adsorbing_eV": 0.03, "free_energy_of_adsorption_at_10_Pa_eV": {"rev-vdW-DF2": [-2.84, -2.56, -2.28], "r²SCAN+rVV10": [-3.26, -2.98, -2.7], "optB88-vdW": [-2.81, -2.53, -2.26], "RPBE": [-1.53, -1.25, -0.97]}, "log10_rate_constant_per_s": {"rev-vdW-DF2": [-26.4, -18.7, -13.4], "r²SCAN+rVV10": [-30.9, -22.4, -16.5], "optB88-vdW": [-26.1, -18.5, -13.2], "RPBE": [-12.5, -7.2, -3.6], "range": [18.4, 15.2, 12.9], "range_without_RPBE": [4.8, 3.9, 3.3]}}, "in_rev-vdW-DF2": {"bonded": "Ru to 3 Ru; F to 1 Ru; O to 2 Ru", "bonds_to_the_slab_Å": {"Ru1–Ru(s)": [2.33, 2.5, 2.59], "F2–Ru(s)": [2.13], "O4–Ru(s)": [2.04, 2.06]}, "own_bonds_Å": {"Ru1–F2": 2.06, "Ru1–F3": 1.89, "Ru1–O4": 1.97}, "bader_charge_e": -1.08, "bader_charges_e": {"Ru1": 0.95, "F2": -0.62, "F3": -0.56, "O4": -0.84}, "work_function_eV": {"clean": 5.3, "with_it": 6.12}, "d_band_centre_of_the_bonded_atoms_when_clean_eV": -1.46, "largest_move_of_a_slab_atom_Å": 0.14, "wavenumbers_cm-1": "68 86 93 158 173 203 272 292 431 445 497 603", "poses_and_their_eV_above_it_on_the_structures_mesh": [["Ru to 3 Ru; F to 1 Ru; O to 2 Ru", 0.0], ["Ru to 3 Ru; F to 1 Ru; O to 2 Ru", 0.02], ["Ru to 3 Ru; F to 1 Ru; O to 1 Ru", 0.09]], "structure_Å": "Ru1 0.00 0.00 1.87; F2 0.49 1.99 2.13; F3 0.35 -0.30 3.70; O4 -0.90 -1.73 1.60; Ru(s) 1.32 -0.59 0.05; Ru(s) -0.15 1.89 0.10; Ru(s) -1.62 -0.60 0.07; Ru(s) -0.15 -2.88 0.07"}, "doubts": ["Some of these results are doubtful; see the notes after them."], "notes_on_the_results": {"doubts": ["Each method takes the free molecule at its own lowest spin, with 0 unpaired electrons in rev-vdW-DF2, but 2 in r²SCAN+rVV10. On the surface they all began from rev-vdW-DF2's spin, so one that favours another may bind it too weakly, by up to several tenths of an eV.", "In DFT 1 of its 5 starts didn't stay whole, and the lowest of those became RuOF* + F*, so this minimum may be a high and short-lived one, whose energy is no guide to how strongly the face binds it."]}, "run_times": ["a search for a fragment's poses with the learned potential PET-MAD (68 atoms): 380 s on 16 vCPUs (AMD EPYC).", "relaxations with a learned potential, and not DFT (68 atoms): 15 s on one shared H100.", "rev-vdW-DF2 relaxation of a slab, 6 runs (64 to 68 atoms): 29 to 178 s each on 16 vCPUs (AMD EPYC).", "rev-vdW-DF2 single point on a slab, with a search for lower electronic states, 3 runs (64 to 68 atoms): 16 to 310 s each on 16 vCPUs (AMD EPYC).", "r²SCAN+rVV10 single point on a slab, with a search for lower electronic states, 2 runs (64 to 68 atoms): 130 to 186 s each on 16 vCPUs (AMD EPYC).", "optB88-vdW single point on a slab, with a search for lower electronic states, 2 runs (64 to 68 atoms): 32 to 63 s each on 16 vCPUs (AMD EPYC).", "RPBE single point on a slab, with a search for lower electronic states, 2 runs (64 to 68 atoms): 24 to 54 s each on 16 vCPUs (AMD EPYC).", "rev-vdW-DF2 force constants of an adsorbate by finite differences in the DFT code (68 atoms): 287 s on 16 vCPUs (AMD EPYC)."]}